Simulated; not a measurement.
{"formula": "KGa3I8", "space_group": "C2/m", "property": "Bader charges", "method": {"name": "r²SCAN+rVV10, with Bader's analysis of the density", "program": "our DFT code", "known_error": "In our tests on over 100 crystals, our DFT code's and VASP's mean charges of an element differed by 0.01 e in the median, and by about 0.3 e at most, in perchlorates, where our DFT code's match a calculation with all the electrons."}, "notes": ["Sites are numbered by element in the order of the structure's list, and are given only where an element's atoms differ by 0.05 e or more.", "A Bader charge is not an oxidation state: in a salt it's usually smaller, and in an alloy it also counts how the atoms share the space.", "Our own script averages the atoms' charges, and gives any maximum of the density on a bond between two like atoms of a non-metal or metalloid to those atoms.", "The values leave out spin–orbit coupling.", "The remaining notes are on the crystal's structure and ground state.", "The gap of a halide in r²SCAN+rVV10 is typically 25 to 35% too narrow, by our tests."], "values": {"mean_charges_e": {"K": 0.86, "Ga": 0.9, "I": -0.45}, "charges_of_unlike_sites_e": {"Ga1": 0.59, "Ga2": 1.06, "I1": -0.4, "I2": -0.46, "I3": -0.46}, "mean_basin_volumes_Å3": {"K": 24.6, "Ga": 18.7, "I": 51.4}}, "structure": {"cell": {"a": 11.631, "b": 8.374, "c": 10.684, "beta": 94.32}, "sites": [["K", "2a", 0, 0, 0], ["Ga", "2c", 0, 0, 0.5], ["Ga", "4i", 0.4037, 0, 0.7369], ["I", "4i", 0.2773, 0, 0.5321], ["I", "4i", 0.3064, 0, 0.9429], ["I", "8j", 0.0356, 0.2517, 0.7375]], "relaxed_in": "r²SCAN+rVV10", "starting_structure": "a calculated one from the Alexandria database"}, "ground_state": {"method": "r²SCAN+rVV10", "program": "our DFT code", "energy_above_hull_meV_per_atom": 56, "magnetic_order": "none"}, "notes_on_the_results": {"notes": ["The basins leave out 5% of the cell, where the density is under 0.001 electrons per bohr³."]}, "run_times": {"this_property": ["Our DFT code, r²SCAN+rVV10 single point with Bader charges (12 atoms, 96 k-points): 15 s on 16 vCPUs (Intel Xeon)."]}}